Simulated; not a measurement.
{"formula": "Rb3KZn2F9", "space_group": "P-3m1", "property": "electric field gradients and quadrupole couplings", "method": {"name": "r²SCAN", "program": "dft", "known_error": "In our tests on 74 crystals, none a known magnet or with a U, 83 quadrupole couplings lay typically 10% from the measured ones, but small ones can be far off, and in four salts with nearly degenerate d orbitals Fe's Mössbauer splittings were mostly 1.6 to 3 times too large."}, "notes": ["The gradients are for atoms at rest. Vzz is the tensor's principal value of largest size. A coupling is the size of eQVzz/h, for the isotope's tabulated quadrupole moment Q (Stone, IAEA, INDC(NDS)-0833, 2021). A site's number counts its element's sites in the structure's order.", "The gradients are those of the magnetic state, whose order, uneven filling of the orbitals or slight distortion can give a site a gradient or an asymmetry that the structure's symmetry forbids. Where it makes a site's atoms differ, the largest is given. An NQR line leaves out the hyperfine field of that order, which would split it.", "The remaining notes are on the crystal's structure and ground state.", "Without a U, r²SCAN can turn an insulating oxide or halide with moments into a metal.", "r²SCAN can give a metal moments that are too large, or that the real one lacks, and can choose the wrong order."], "caution": "Some of these results are doubtful; see the notes after them.", "structure": {"cell": {"a": 5.987, "c": 7.655}, "sites": [["Rb", "1a", 0, 0, 0], ["Rb", "2d", "1/3", "2/3", 0.3308], ["K", "1b", 0, 0, 0.5], ["Zn", "2d", "1/3", "2/3", 0.853], ["F", "3e", 0.5, 0, 0], ["F", "6i", 0.1811, 0.8189, 0.7086]], "relaxed_in": "r²SCAN", "starting_structure": "a calculated one from the Alexandria database"}, "values": {"sites": {"Rb1": {"Vzz_1e21_V_per_m2": -1.17, "asymmetry": 0.0, "isotope": "87Rb", "quadrupole_coupling_size_MHz": 3.78, "highest_NQR_line_MHz": 1.89}, "Rb2": {"Vzz_1e21_V_per_m2": 1.89, "asymmetry": 0.0, "isotope": "87Rb", "quadrupole_coupling_size_MHz": 6.09, "highest_NQR_line_MHz": 3.05}, "K": {"Vzz_1e21_V_per_m2": -2.81, "asymmetry": 0.0, "isotope": "39K", "quadrupole_coupling_size_MHz": 4.1, "highest_NQR_line_MHz": 2.05}, "Zn": {"Vzz_1e21_V_per_m2": 1.11, "asymmetry": 0.0, "Vzz_axis": "along c", "isotope": "67Zn", "quadrupole_coupling_size_MHz": 3.28, "highest_NQR_line_MHz": 0.985}, "F1": {"Vzz_1e21_V_per_m2": 14.5, "asymmetry": 0.04}, "F2": {"Vzz_1e21_V_per_m2": 9.34, "asymmetry": 0.02}}}, "ground_state": {"method": "r²SCAN", "program": "dft", "energy_above_hull_meV_per_atom": 11, "magnetic_order": "ferromagnetic", "kind_of_order_is_decided_in_this_method": false}, "notes_on_the_results": {"notes": ["At Rb1, Rb2, K, F1 and F2, a coarser mesh of k-points may change the gradient by up to a quarter, or by 0.04 × 10²¹ V/m² where it is small.", "The remaining notes are on the crystal's structure and ground state.", "The magnetic order is undecided, since the lowest states are too close to rank with confidence.", "The Zn ions lie on a symmetry axis and, by a rough count from the net moment, may have their d level partly filled. Uniform strains that split it led to no clearly lower state, but no run started from a Jahn–Teller distortion that alternates from ion to ion. So r²SCAN could have missed a gap that needs such a distortion, or an order of the orbitals or charges.", "The ground state's Fermi level lies about 0.2 eV below a gap of about 5.7 eV, with 1 hole between them for every 15 atoms."]}, "run_times": {"this_property": ["r²SCAN single point with electric field gradients, 2 runs (15 atoms, spin-polarised): 44 s (972 k-points) and 47 s (525 k-points) on 16 vCPUs (Intel Xeon)."]}}